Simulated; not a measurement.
{"formula": "SrPt2B", "space_group": "P6_222", "property": "plasma frequency and Fermi velocity", "method": {"name": "r²SCAN", "program": "The DFT code and BoltzTraP2 26.3.1", "known_error": "In our tests on 28 metals, its plasma frequencies missed the measured ones by 13% in the median and were mostly too high, most of all in the magnets Fe and FeSn, at 1.7 and 2.6 times the measured."}, "notes": ["BoltzTraP2 interpolated the bands from 210 irreducible k-points. The sums over the Fermi surface are at 300 K, without spin–orbit coupling. The plasma frequency is Drude's, unscreened. All electrons are taken to have one mean free path λ, which isn't calculated. Correlations that make electrons heavier are left out."], "values": {"plasma_frequency_eV": 3.01, "rms_fermi_velocity_1e5_m_per_s": 3.44, "resistivity_times_mean_free_path_1e-16_ohm_m2": 20.7, "lowest_plasma_frequency_eV": 2.26, "highest_plasma_frequency_eV": 4.12, "resistivity_times_mean_free_path_along_best_axis_1e-16_ohm_m2": 12.1, "resistivity_times_mean_free_path_along_worst_axis_1e-16_ohm_m2": 31.9}, "structure": {"cell": {"a": 5.664, "c": 7.528}, "sites": [["Sr", "3c", 0.5, 0, 0], ["Pt", "6i", 0.1477, 0.2954, 0], ["B", "3d", 0.5, 0, 0.5]], "relaxed_in": "r²SCAN", "starting_structure": "a calculated one, made by putting other elements into a structure from the Materials Project or the Crystallography Open Database and relaxing it with the learned potential PET-OMat"}, "ground_state": {"method": "r²SCAN", "program": "dft", "energy_above_hull_meV_per_atom": 42, "magnetic_order": "none"}, "notes_on_the_results": {"notes": ["The plasma frequency is 2.26 eV in the ab plane and 4.12 along c, with a root mean square of 3.01. On their own k-mesh, these sums have 0.51 states per eV and atom at the Fermi level.", "The resistivity times λ is 31.9 × 10⁻¹⁶ Ω m² in the ab plane and 12.1 along c, with a harmonic mean of 20.7."]}, "run_times": {"this_property": ["r²SCAN single point with band energies (12 atoms, 294 k-points, bands at 40 k-points): 21 s on 4 vCPUs (AMD EPYC).", "r²SCAN single point with band energies, 4 runs (12 atoms, 294 k-points): from 9 s (bands at 95 k-points) to 32 s (bands at 320 k-points) on 16 vCPUs (AMD EPYC), summing to 92 s.", "BoltzTraP2, band interpolation and Boltzmann transport, 3 runs (12 atoms, 5 bands): from 4 s (40 irreducible k-points) to 4 s (210 irreducible k-points) on 4 vCPUs (AMD EPYC), summing to 12 s.", "Together these used 27 vCPU-minutes."]}}